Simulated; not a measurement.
{"material": "amorphous Sr₀.₈Si₀.₂O₁.₂ on Si", "family": "amorphous insulators on silicon, germanium and other cubic channels", "design": {"channel": "Si", "host": "Sr", "guest": "Si", "share": 0.2, "nitrogen": 0}, "what": "one cell of amorphous Sr₀.₈Si₀.₂O₁.₂", "formula": "Sr36O54Si9", "method": "Quenched from the melt with the learned potential PET-MAD, which also gave the vibrations, and relaxed with its cell in r²SCAN (our DFT code). The gap with vibrations is from one snapshot, so its difference from the gap at rest is noisy. A gap is at Γ. It passes over one filled level for every 20 anions, and up to as many empty ones that are spread over fewer than ten atoms. Our DFT code is version 0.2.0, and VASP is version 6.6.1, in our patched build r10. PET-MAD gives forces in two ways, as the gradient of its energy and by a quicker direct prediction, which needn't agree with it. This cell was quenched with the gradient, and the glasses in the method's own check against measurements with the direct forces. The optical permittivity is from r²SCAN in VASP.", "check_against_measurements": {"summary": "This method failed its check, against internal photoemission from one group on 12 channels and photoemission from seven groups on silicon. Between channels, a change in the insulator's conduction edge over the channel's valence edge was 0.68 eV off (root mean square), where 0.5 was allowed and predicting no change gives 0.70. A change of insulator was 0.69 eV off for electrons, against 0.64, and 0.87 for holes, against 0.92. Without silica, both were about twice as far off as predicting no change. Against internal photoemission, the conduction edges of insulators other than silica lay 0.5 eV too low on silicon, on average, and 0.5 eV too high on germanium. Barriers for holes were 0.7 eV too high on average, and Al₂O₃'s and HfO₂'s on silicon 0.9 to 2.3 eV too high. Nine of the alloy channels weren't compared, SiGe among them. The channel's gap, which the barrier for electrons subtracts, is unchecked, as are the density, the permittivity and the bonds.", "properties": {}}, "caveats": ["By our own rule, a cell is partly crystallised if its cations' strongest Bragg peak is over half a perfect crystal's. Glassy ones have 0.15 to 0.4 of it, and some lie between.", "The hybrid's gaps of these glasses can miss those of real films by about 2 eV either way. Silica's is 9.9 eV against a measured 8.9 (Afanas'ev and Stesmans, 2000)."], "quench_ps": 13.8, "partly_crystallised": false, "density_g_cm3": 4.113, "optical_permittivity_zz": 3.002, "gap_ev": {"r2scan": 3.406, "hse06": 4.369, "dielectric_dependent_pbe0": 5.824, "dielectric_dependent_pbe0_with_vibrations": 5.73}, "cations": {"Si": {"anions_around": 4.0, "median_bond_angstrom": 1.64}, "Sr": {"anions_around": 5.694, "median_bond_angstrom": 2.533}}, "largest_force_left_ev_angstrom": 0.029, "structure_from_learned_potential": {"lattice_angstrom": [[12.065, 0.0, 0.0], [0.0, 12.065, 0.0], [0.0, 0.0, 12.065]], "sites_fractional": [["Si", 0.7095, 0.9022, 0.5177], ["O", 0.9961, 0.1769, 0.2726], ["O", 0.1552, 0.8492, 0.864], ["Sr", 0.7774, 0.4882, 0.4407], ["Sr", 0.873, 0.0724, 0.5843], ["Sr", 0.9834, 0.3228, 0.663], ["Sr", 0.4088, 0.224, 0.9073], ["Sr", 0.3169, 0.4117, 0.3871], ["O", 0.0059, 0.3418, 0.0054], ["O", 0.7834, 0.0782, 0.0653], ["O", 0.2044, 0.0915, 0.1081], ["Sr", 0.5735, 0.8976, 0.2781], ["O", 0.2433, 0.4557, 0.2114], ["Sr", 0.356, 0.4673, 0.0478], ["O", 0.4434, 0.0547, 0.9989], ["Sr", 0.8529, 0.6623, 0.9739], ["Sr", 0.3817, 0.1084, 0.1929], ["O", 0.6783, 0.6152, 0.8508], ["Si", 0.3211, 0.1276, 0.6775], ["Sr", 0.1617, 0.2787, 0.1838], ["O", 0.9682, 0.0252, 0.9748], ["O", 0.0342, 0.9768, 0.6355], ["Sr", 0.4817, 0.137, 0.453], ["O", 0.3612, 0.754, 0.5665], ["Sr", 0.9098, 0.4384, 0.1637], ["Si", 0.9525, 0.2745, 0.3579], ["Sr", 0.8578, 0.2106, 0.9227], ["O", 0.9073, 0.6617, 0.4251], ["Sr", 0.3489, 0.8855, 0.9477], ["Si", 0.1138, 0.3938, 0.937], ["Si", 0.2608, 0.6612, 0.5795], ["O", 0.2254, 0.2166, 0.6422], ["Sr", 0.8, 0.6363, 0.6794], ["O", 0.3253, 0.6855, 0.0734], ["Si", 0.5447, 0.4189, 0.5239], ["Si", 0.6535, 0.6028, 0.1715], ["O", 0.6013, 0.1284, 0.2604], ["Sr", 0.8464, 0.7461, 0.261], ["O", 0.8087, 0.8775, 0.9563], ["O", 0.4151, 0.7325, 0.2769], ["Sr", 0.0684, 0.998, 0.2025], ["O", 0.4364, 0.4457, 0.8594], ["O", 0.6649, 0.2571, 0.8954], ["O", 0.2931, 0.2171, 0.3473], ["O", 0.4948, 0.8226, 0.0969], ["Sr", 0.1265, 0.6464, 0.8219], ["Sr", 0.2067, 0.8993, 0.6847], ["Sr", 0.5102, 0.6488, 0.4314], ["O", 0.2552, 0.5873, 0.4674], ["O", 0.5201, 0.4432, 0.39], ["Sr", 0.6216, 0.7939, 0.9399], ["Sr", 0.9863, 0.8334, 0.4994], ["Sr", 0.2947, 0.8494, 0.3925], ["O", 0.443, 0.1824, 0.697], ["O", 0.8229, 0.3036, 0.3214], ["Sr", 0.614, 0.4399, 0.9459], ["Sr", 0.2956, 0.3939, 0.7258], ["O", 0.9007, 0.4797, 0.5919], ["O", 0.0218, 0.3888, 0.3366], ["O", 0.606, 0.8196, 0.4902], ["O", 0.7775, 0.9319, 0.402], ["O", 0.1172, 0.9292, 0.3768], ["O", 0.5193, 0.6004, 0.1325], ["O", 0.2188, 0.3071, 0.9569], ["O", 0.6154, 0.5289, 0.5695], ["O", 0.3313, 0.0335, 0.5774], ["Sr", 0.1537, 0.6159, 0.1562], ["O", 0.6182, 0.3064, 0.5269], ["Sr", 0.0468, 0.5474, 0.4757], ["Si", 0.8608, 0.9704, 0.0388], ["O", 0.4246, 0.4183, 0.5805], ["Sr", 0.6059, 0.3338, 0.2492], ["O", 0.14, 0.7242, 0.5896], ["Sr", 0.6484, 0.2106, 0.7024], ["O", 0.6546, 0.0194, 0.569], ["O", 0.1487, 0.5163, 0.983], ["O", 0.4209, 0.9819, 0.3454], ["Sr", 0.9559, 0.8893, 0.8069], ["O", 0.2797, 0.5928, 0.694], ["O", 0.8524, 0.1922, 0.7307], ["Sr", 0.603, 0.1423, 0.0491], ["O", 0.9685, 0.223, 0.4816], ["O", 0.4731, 0.8053, 0.8082], ["O", 0.6711, 0.6213, 0.3032], ["O", 0.7994, 0.8561, 0.6085], ["Sr", 0.7956, 0.0909, 0.2725], ["O", 0.7077, 0.4837, 0.1322], ["O", 0.4874, 0.3094, 0.0889], ["Si", 0.434, 0.7134, 0.1453], ["O", 0.9388, 0.6943, 0.8026], ["O", 0.7089, 0.7075, 0.11], ["Sr", 0.1616, 0.1158, 0.4661], ["O", 0.889, 0.9213, 0.1617], ["O", 0.2887, 0.0623, 0.7918], ["Sr", 0.4871, 0.6061, 0.7447], ["O", 0.9556, 0.6228, 0.1447], ["Sr", 0.4875, 0.9029, 0.6426], ["Sr", 0.1472, 0.0995, 0.9274], ["O", 0.0936, 0.4072, 0.8046]]}, "structure_after_r2scan": {"lattice_angstrom": [[12.296, -0.063, 0.139], [-0.063, 11.646, -0.442], [0.139, -0.442, 12.059]], "sites_fractional": [["Si", 0.7104, 0.8925, 0.518], ["O", 0.9762, 0.1137, 0.3337], ["O", 0.1567, 0.8568, 0.9071], ["Sr", 0.7938, 0.4846, 0.4138], ["Sr", 0.8832, 0.0973, 0.5372], ["Sr", 0.973, 0.3542, 0.6601], ["Sr", 0.4031, 0.2204, 0.9071], ["Sr", 0.3411, 0.4613, 0.3946], ["O", 0.9745, 0.3731, 0.9751], ["O", 0.7814, 0.1276, 0.0698], ["O", 0.177, 0.0959, 0.1633], ["Sr", 0.5466, 0.9302, 0.3084], ["O", 0.2054, 0.5093, 0.2641], ["Sr", 0.325, 0.4857, 0.0276], ["O", 0.3951, 0.0419, 0.9951], ["Sr", 0.9744, 0.8063, 0.9763], ["Sr", 0.3689, 0.1085, 0.1911], ["O", 0.6644, 0.5687, 0.8369], ["Si", 0.3206, 0.0963, 0.6757], ["Sr", 0.1871, 0.3095, 0.1858], ["O", 0.947, 0.0314, 0.9458], ["O", 0.9885, 0.957, 0.6124], ["Sr", 0.4433, 0.1896, 0.4701], ["O", 0.3711, 0.6682, 0.5326], ["Sr", 0.9571, 0.5263, 0.1384], ["Si", 0.9628, 0.2531, 0.3624], ["Sr", 0.8367, 0.2391, 0.917], ["O", 0.9355, 0.611, 0.3406], ["Sr", 0.356, 0.8442, 0.945], ["Si", 0.0966, 0.4056, 0.9332], ["Si", 0.2631, 0.6318, 0.6045], ["O", 0.2771, 0.1851, 0.5891], ["Sr", 0.7914, 0.6214, 0.6894], ["O", 0.3584, 0.6929, 0.0839], ["Si", 0.5645, 0.4143, 0.522], ["Si", 0.6833, 0.5857, 0.1641], ["O", 0.5797, 0.1128, 0.2271], ["Sr", 0.8482, 0.7683, 0.26], ["O", 0.7564, 0.9298, 0.9468], ["O", 0.4418, 0.7353, 0.2856], ["Sr", 0.0552, 0.9554, 0.221], ["O", 0.4219, 0.4301, 0.8572], ["O", 0.6239, 0.2236, 0.8999], ["O", 0.3099, 0.2624, 0.3431], ["O", 0.5286, 0.8372, 0.1116], ["Sr", 0.1077, 0.6377, 0.8071], ["Sr", 0.1418, 0.915, 0.7187], ["Sr", 0.551, 0.6566, 0.4343], ["O", 0.2153, 0.5076, 0.5528], ["O", 0.5438, 0.4353, 0.3894], ["Sr", 0.6545, 0.7445, 0.9521], ["Sr", 0.9946, 0.7692, 0.5056], ["Sr", 0.303, 0.8447, 0.4464], ["O", 0.4506, 0.1253, 0.6961], ["O", 0.8334, 0.2718, 0.3875], ["Sr", 0.5965, 0.4269, 0.9499], ["Sr", 0.2876, 0.3847, 0.7035], ["O", 0.9159, 0.5142, 0.5716], ["O", 0.0067, 0.3408, 0.2732], ["O", 0.5831, 0.8551, 0.4948], ["O", 0.7606, 0.9442, 0.4035], ["O", 0.1305, 0.8498, 0.3639], ["O", 0.5564, 0.6125, 0.1171], ["O", 0.1879, 0.3156, 0.9727], ["O", 0.6357, 0.5276, 0.5678], ["O", 0.3146, 0.9614, 0.6255], ["Sr", 0.185, 0.696, 0.2098], ["O", 0.6198, 0.2906, 0.5299], ["Sr", 0.0662, 0.4914, 0.4211], ["Si", 0.8402, 0.0089, 0.0259], ["O", 0.4441, 0.4135, 0.5806], ["Sr", 0.5655, 0.3202, 0.2158], ["O", 0.1672, 0.7289, 0.6032], ["Sr", 0.6486, 0.1983, 0.6989], ["O", 0.7055, 0.9951, 0.6208], ["O", 0.1256, 0.5355, 0.9913], ["O", 0.3786, 0.0134, 0.3703], ["Sr", 0.8516, 0.9278, 0.7513], ["O", 0.2916, 0.6137, 0.7333], ["O", 0.8462, 0.2088, 0.7161], ["Sr", 0.5926, 0.054, 0.018], ["O", 0.033, 0.2742, 0.4775], ["O", 0.5119, 0.7928, 0.8228], ["O", 0.6902, 0.6321, 0.2934], ["O", 0.7817, 0.7871, 0.5587], ["Sr", 0.7754, 0.1037, 0.268], ["O", 0.7, 0.4488, 0.1391], ["O", 0.4168, 0.3207, 0.0975], ["Si", 0.4683, 0.7219, 0.1527], ["O", 0.933, 0.7432, 0.7863], ["O", 0.7734, 0.6567, 0.0954], ["Sr", 0.1845, 0.1247, 0.4177], ["O", 0.8708, 0.9415, 0.1346], ["O", 0.2486, 0.1085, 0.7898], ["Sr", 0.4936, 0.585, 0.7398], ["O", 0.0144, 0.7376, 0.145], ["Sr", 0.5043, 0.9147, 0.6792], ["Sr", 0.1546, 0.0813, 0.9665], ["O", 0.1041, 0.4185, 0.7983]]}, "run_times": ["r²SCAN and HSE06 on the channel's crystal in our DFT code (8 atoms): 26 s on 16 vCPUs (Intel Xeon).", "melt and quench of the insulator on the channel with PET-MAD, 10 runs (214 atoms): 518 to 1,277 s each on 16 vCPUs (AMD EPYC, Intel Xeon).", "r²SCAN relaxation of the stack in our DFT code, 10 runs (214 atoms): 143 to 345 s each on 16 vCPUs (AMD EPYC, Intel Xeon).", "melt, quench and vibrations of the glass with PET-MAD, on its energy's gradient, 6 runs (99 atoms): 2,998 to 3,094 s each on 4 vCPUs (AMD EPYC).", "r²SCAN relaxation of the glass in our DFT code, 6 runs (99 atoms): 210 to 465 s each on 16 vCPUs (AMD EPYC, Intel Xeon).", "levels of the glass in our DFT code, once with HSE06 and twice with dielectric-dependent PBE0, 6 runs (99 atoms): 215 to 635 s each on 16 vCPUs (AMD EPYC, Intel Xeon)."]}